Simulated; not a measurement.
{"formula": "Sr4Pd2Al3", "space_group": "C2/m", "property": "orbital make-up of the electronic states", "method": {"name": "r²SCAN, with Löwdin's projections of the states", "program": "our DFT code", "known_error": "In our tests on 61 crystals, our DFT code and VASP agreed within 0.05 eV on a centre and 1 point on a share nine times in ten, but another choice of orbitals often changes a share by 10 to 60% of itself, and typically moves a centre by 0.1 eV, or by 0.3 for an early metal's d and 0.7 for a metal's p."}, "notes": ["Our DFT code projects the states on free atoms' orbitals, made orthogonal by Löwdin's method, and our own script averages over energy, so counts and shares are approximate.", "A shell's centre is the mean energy of the middle 80% of its filled states, over all its element's atoms, and its marks are the means around their 10% and 90% points. Its count includes its share of the bonds, so a formally empty shell has one too.", "Energies are from the Fermi level, and states are counted down to −12 eV, or −17 for Al 3p. A shell may have gaps between its marks, so its centre is a mean and needn't be a level. Weight in a distant band can pull a mark far out, and the centre too.", "Densities of states are of both spins, and are converged to about 5%, except beside narrow peaks and in dips. Those at the Fermi level are averaged over about 0.1 eV, so beside a steep edge they take in its tail.", "The rest of the states lies in shells that aren't named, such as most elements' outer s, or in no orbital, as between the atoms. Most metals' empty p shells aren't projected on, so their neighbours' counts and shares take in part of that weight.", "The empty d shell of Sr is projected on for the shares, and not for the counts.", "The d shell of Sr is wide enough to take in part of the neighbours' states, so its weight at the Fermi level can be too high."], "structure": {"cell": {"a": 16.984, "b": 4.138, "c": 7.692, "beta": 108.78}, "sites": [["Sr", "4i", 0.2317, 0, 0.1907], ["Sr", "4i", 0.4214, 0, 0.612], ["Pd", "4i", 0.4159, 0, 0.0496], ["Al", "2a", 0, 0, 0], ["Al", "4i", 0.0946, 0, 0.7637]], "relaxed_in": "r²SCAN", "starting_structure": "a calculated one from the Alexandria database"}, "values": {"filled_shells": {"Pd 4d": {"electrons_per_atom": 9.5, "centre_eV": -3.48, "lower_mark_eV": -4.5, "upper_mark_eV": -2.4}, "Al 3p": {"electrons_per_atom": 2.7, "centre_eV": -2.07, "lower_mark_eV": -5.0, "upper_mark_eV": -0.3}}, "states_at_the_fermi_level_per_eV_per_atom": 0.55, "mean_states_per_eV_per_atom_in_ranges_from_the_fermi_level": {"−1.5 to 0 eV": 0.55, "−0.3 to 0 eV": 0.53, "0 to 0.3 eV": 0.59, "0 to 1.5 eV": 0.7}, "shares_at_the_fermi_level_percent": {"Sr 4d": 44, "Al 3p": 34, "Pd 4d": 8, "the rest": 14}, "states_at_the_fermi_level_per_eV_per_atom_of_its_element": {"Sr 4d": 0.55, "Pd 4d": 0.2, "Al 3p": 0.55}}, "ground_state": {"method": "r²SCAN", "program": "our DFT code", "energy_above_hull_meV_per_atom": 62, "magnetic_order": "none"}, "notes_on_the_results": {"notes": ["Within 1.5 eV of the Fermi level the density of states, per eV and atom and averaged over about 0.1 eV, is highest (0.81) at +0.90 eV. Within 1.5 eV of the Fermi level it is lowest (0.42) at −1.20 eV."]}, "run_times": {"this_property": ["Our DFT code, r²SCAN single point with density of states, 2 runs (9 atoms, 405 k-points, 2,304-point k-mesh for the density of states): 35 s to 1.7 min each on 16 vCPUs.", "Of these, the runs added for the analysis of the shells (methods run: r²SCAN) used 9.3 vCPU-minutes.", "Of these, the runs added for the analysis of the Fermi level (methods run: r²SCAN) used 27 vCPU-minutes.", "A calculation may also rest on runs that weren't added for it."]}}